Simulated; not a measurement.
{"formula": "TiNiB3", "space_group": "Cmcm", "property": "relaxed structure and formation energy", "method": {"name": "r²SCAN", "program": "dft", "known_error": "On magnetic metals in our tests, it missed measured formation enthalpies by 0.08 eV per atom and volumes by 2% on average. Its competing phases and elements may have used one too. Put on one zero, their energies agreed within 0.13 meV per atom in nine of ten, but about one magnetic run in fifty ended in another state."}, "notes": ["A learned potential took the relaxation's first steps, and DFT finished it. No distortion of lower symmetry was looked for, except any that an order of spins or orbitals brings, so the crystal may be unstable against one.", "The hull is built from a list of measured and predicted phases of these elements, in the same method. Most of those were relaxed by a learned potential and then loosely by DFT, which in a few left the potential's cell as it was.", "In our tests the cohesive energies of 22 transition metals missed by 0.4 eV per atom on average, and a compound carries its elements' errors in proportion.", "The states at the Fermi level are averaged over about 0.1 eV.", "A label such as B1 counts that element's sites, in the structure's order.", "Our list of phases has no other structure of this formula, so none was compared."], "caution": "Some of these results are doubtful; see the notes after them.", "structure": {"cell": {"a": 3.148, "b": 17.602, "c": 3}, "sites": [["Ti", "4c", 0, 0.0757, 0.25], ["Ni", "4c", 0, 0.7934, 0.25], ["B", "4c", 0, 0.3751, 0.25], ["B", "4c", 0, 0.475, 0.25], ["B", "4c", 0, 0.6767, 0.25]], "relaxed_in": "r²SCAN", "before_relaxation": {"source": "a calculated one from the Alexandria database", "space_group": "Cmcm", "cell": {"a": 3.16, "b": 17.689, "c": 3.013}, "sites": [["Ti", "4c", 0, 0.0755, 0.25], ["Ni", "4c", 0, 0.7935, 0.25], ["B", "4c", 0, 0.3754, 0.25], ["B", "4c", 0, 0.4751, 0.25], ["B", "4c", 0, 0.676, 0.25]]}}, "values": {"formation_energy_eV_per_atom": -0.723, "energy_above_hull_meV_per_atom": 46, "cohesive_energy_eV_per_atom": 6.3, "band_gap_eV": 0.0, "states_at_fermi_level_per_eV_per_atom": 0.32, "unenhanced_sommerfeld_coefficient_mJ_per_K2_per_mol_of_atoms": 0.75, "density_g_per_cm3": 5.55, "volume_Å3_per_atom": 8.31, "magnetic_order": "ferromagnetic", "kind_of_order_is_decided_in_this_method": false, "net_moment_μB_per_formula_unit": 0.32, "dimensions_of_bonding": 3, "is_polar": false, "nearest_neighbours_Å": {"B–B": 1.74, "Ni–B": 2.06, "Ti–B": 2.34}, "neighbours": {"Ti": "12 B (4 at 2.34, 4 at 2.35 and 4 at 2.37 Å), 2 Ni at 2.75 Å and 6 Ti (2 at 3.00, 2 at 3.06 and 2 at 3.15 Å)", "Ni": "7 B (1 at 2.06, 2 at 2.13 and 4 at 2.24 Å), 4 Ni at 2.66 Å and 2 Ti at 2.75 Å", "B1": "3 B at 1.76 Å, 2 Ni at 2.13 Å and 4 Ti at 2.34 Å", "B2": "3 B (2 at 1.74 and 1 at 1.76 Å) and 6 Ti (4 at 2.35 and 2 at 2.37 Å)", "B3": "2 B at 1.76 Å (117° apart), 5 Ni (1 at 2.06 and 4 at 2.24 Å) and 2 Ti at 2.37 Å"}, "lowest_mixture_of_other_formulas": [{"formula": "TiB2", "space_group": "P6/mmm", "share_of_atoms": 0.6, "formation_energy_eV_per_atom": -1.115, "structure_is_from": "the Materials Project"}, {"formula": "Ni4B3", "space_group": "Pnma", "share_of_atoms": 0.35, "formation_energy_eV_per_atom": -0.283, "structure_is_from": "the Materials Project"}, {"formula": "B", "share_of_atoms": 0.05}], "energy_above_that_mixture_meV_per_atom": 46}, "notes_on_the_results": {"notes": ["The formation energy is relative to ω-Ti (lower in r²SCAN than its usual form), ferromagnetic fcc Ni and α-rhombohedral B.", "The relaxed crystal is itself among the listed phases, one from Alexandria.", "The magnetic order is undecided, since the lowest states are too close to rank with confidence. DFT often gives a metal weak moments that the real one lacks, so this one's may not be real."]}, "run_times": {"relaxation_and_ground_state": ["The learned potential PET-OMat, first guess at the structure, which DFT may not use (10 atoms): 13 s on 4 vCPUs (Intel Xeon).", "r²SCAN single point, 5 runs (10 atoms): from 5 s (120 k-points, spin-polarised) to 56 s (1,056 k-points, spin-polarised) on 4 vCPUs, summing to 2.2 min.", "r²SCAN single point, 8 runs (spin-polarised): from 9 s (10 atoms, 800 k-points, light settings) to 53 s (20 atoms, 400 k-points, light settings) on 16 vCPUs (AMD EPYC), summing to 3.4 min.", "r²SCAN relaxation (10 atoms, 528 k-points, spin-polarised, 7 steps): 38 s on 4 vCPUs (Intel Xeon Platinum 8124M).", "r²SCAN single point with band energies (10 atoms, 1,056 k-points, bands at 436 k-points, spin-polarised): 11 s on 16 vCPUs (AMD EPYC).", "Together these used 69 vCPU-minutes."]}}